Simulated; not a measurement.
{"fragment": "CH2CHCH", "formula": "C3H4", "covered_by": "Al(CH3)*, 6 in the cell, or 5.9 a nm²", "face": "RhAl(110)", "about": "Part of a network of reactions for the thermal atomic layer deposition of RhAl on itself. The slab was cut from the crystal at rev-vdW-DF2's lattice (a = 2.990 Å), and is 6.4 Å thick, with its lowest 50% of atoms held and Al and Rh outermost. In rev-vdW-DF2 it had the lowest surface energy of 8 endings of 5 low-index faces that aren't polar, each in its smallest cell, at chemical potentials midway between those of the film's equilibria with its two neighbouring solids. In rev-vdW-DF2's tests of this slab with Cl, CO and an adatom, a finer k-mesh than the energies' moved an energy of adsorption by up to 0.04 eV (2.3%), a wider cell (where the site was the same) by 0.009 eV (0.5%), and more held layers by 0.06 eV (3.7%), where the percentages are of those energies' mean size.", "method": "Plane-wave PAW DFT in our DFT code. rev-vdW-DF2 made the structures and vibrations, from starts that learned potentials proposed, and r²SCAN+rVV10, optB88-vdW and RPBE are single points on those structures. optB88-vdW is close kin to rev-vdW-DF2, so their agreement shows little. RPBE has no dispersion, so it binds large fragments too weakly, to the slab and to each other. A star marks what is adsorbed. Energies are electronic, with no zero-point energy unless they say so. PET-MAD ran with D3 dispersion. The slab is Al32Rh32, with its lowest 32 atoms held, in a cell of 1.01 nm² by 25 Å, with a dipole correction. Its k-mesh is 2×2 shifted for structures and 3×3 for energies, which are extrapolated from a Gaussian smearing of 0.2 eV. Each energy had a search for lower electronic states. rev-vdW-DF2's also tested for a magnet, and the other methods have spin only where it found one. In a bond or a structure the slab's atoms are marked (s) and the layer's (l), and z is from the slab's highest atom under the layer alone. Atoms count as bonded within 1.22 times the sum of their covalent radii plus 0.1 Å, and hollows of different stacking aren't told apart. Wavenumbers are with the slab held still, so by the reduced mass the stretch of a bond to one of its atoms is too low, by up to about half where that atom is much the lighter. The layer is held still too, so the stretch of a heavy atom's bond to one of its light atoms can be several times too low. The layer's copies are spectators, and whatever the equation names is added to them. Every structure has that same count, which stay whole on the slab but are arranged anew, and its energy is taken against the layer alone, as its own search arranged it, which needn't be the lowest way. What is added can squeeze the spectators into the rest of a small cell, which can cost more than on a wide face at this coverage. Only a metal atom that is added, bare or in a complex, may bond to spectators, and not if one of its ligands is their like. Any other bond to one counts as another species, and so as another step. Whether such a layer would form, or last at a process's temperature, isn't tested here.", "the_layer_alone_in_rev-vdW-DF2": {"copies_by_their_bonds": {"Al to 2 Al and 2 Rh": 6}}, "known_errors": ["Against 9 binding energies of H, O and small molecules on Ru, Rh and Ir, derived from measurements, the mean absolute error was 0.33 eV (29% of the mean size) in rev-vdW-DF2, 0.49 (43%) in r²SCAN+rVV10, 0.33 (29%) in optB88-vdW and 0.29 (25%) in RPBE. In rev-vdW-DF2, all of them were too strong. RPBE's error is mostly that of NH₃ and two alkanes, which it binds too weakly or not at all. In rev-vdW-DF2, 7 differences between them of over 0.2 eV (0.61 on average) were 25% off, and 100% had the right sign. So rev-vdW-DF2 missed our pass mark (0.2 eV and 25%, with differences under 50% off and 85% right in sign). Trends between faces are barely tested. No measured case had a halogen, a precursor or a large ligand, or was on Mo or a compound.", "That check is of clean faces. Among spectators only two values were checked, water's binding among O on Ru and CO's barrier to burning among O on Rh (with 0.44 of a layer, against the measured 0.5), and the mean absolute error was 0.18 eV (20% of the mean size) in rev-vdW-DF2, 0.33 (37%) in r²SCAN+rVV10, 0.18 (21%) in optB88-vdW and 0.27 (30%) in RPBE. These are too few for a pass.", "A lower arrangement may exist. A fragment that is no step's reactant has seldom had such a start.", "Of 161 random states and tops on covered faces, a search twice as long from another seed found one lower by over 0.1 eV for 29 (18%), by 1.12 eV at most, and only a higher one for 25. It found one for 1 of the 2 that had none.", "In 14 random cases with no spin in the narrower cells, VASP's r²SCAN+rVV10 gave the saddles' heights over their two ends within 0.008 eV of this program's on average (1.0% of their mean size), and 0.04 eV at worst."], "search": "The learned potential PET-MAD relaxed 72 starts, and then 32 changes to the lowest. Some were set aside, as it bonded to a spectator (43 starts); a spectator broke up (18 starts); it broke up (3 starts). Another learned potential relaxed the lowest again. DFT relaxed 2 of the proposed structures.", "reaction": "3 CH4(g) → CH2CHCH* + 4 H2(g)", "its_energy_eV": {"covered": {"rev-vdW-DF2": 4.83, "r²SCAN+rVV10": 5.21, "optB88-vdW": 4.75, "RPBE": 6.1, "range": "1.35 eV, 26% of their mean size (0.46 eV without RPBE)", "signs": "agree"}, "clean": {"rev-vdW-DF2": 3.22, "r²SCAN+rVV10": 3.45, "optB88-vdW": 3.27, "RPBE": 4.3}}, "rise_from_the_clean_face_eV": {"rev-vdW-DF2": 1.61, "r²SCAN+rVV10": 1.76, "optB88-vdW": 1.49, "RPBE": 1.8, "range": "0.31 eV, 19% of their mean size (0.27 eV without RPBE)", "signs": "agree"}, "in_rev-vdW-DF2": {"bonded": "C to 1 Rh", "bonded_on_the_clean_face": "C to 1 Al and 1 Rh (×2); C to 1 Al", "bonds_to_the_slab_Å": {"C1–Rh(s)": [1.98]}, "own_bonds_Å": {"C1–H2": 1.1, "C1–C3": 1.43, "C3–H4": 1.1, "C3–C5": 1.36, "C5–H6": 1.09, "C5–H7": 1.09}, "bader_charge_e": -0.28, "bader_charges_e": {"C1": -0.22, "H2": -0.0, "C3": -0.02, "H4": -0.01, "C5": -0.07, "H6": 0.03, "H7": 0.03}, "work_function_eV": {"the_layer_alone": 3.98, "with_it": 3.84}, "wavenumbers_cm-1": "64 101 128 146 222 288 571 640 761 853 956 974 1142 1212 1249 1381 1512 2962 2984 3030 3122", "to_the_nearest_spectators_Å": ["C5–H(l) 2.66", "H4–Al(l) 2.92", "H4–H(l) 2.97"], "structure_Å": "C1 0.00 0.00 1.97; H2 0.78 0.62 2.43; C3 -0.91 -0.51 2.94; H4 -1.76 -1.11 2.58; C5 -0.78 -0.32 4.28; H6 -1.50 -0.74 4.99; H7 0.06 0.24 4.69; Rh(s) 0.07 -0.22 0.01; H(l) -1.95 2.06 4.11; Al(l) -2.39 -3.86 1.83; H(l) -4.32 -1.59 4.00"}, "doubts": ["Some of these results are doubtful; see the notes after them."], "notes_on_the_results": {"doubts": ["In rev-vdW-DF2 1 of 2 starts of CH2CHCH* didn't stay as they were. The lowest of those bonded to a spectator, or changed or pushed off one, 0.65 eV below the given state, which may be short-lived."]}, "run_times": ["a search for a fragment's layers with the learned potential PET-MAD (124 atoms): 4,062 s on 16 vCPUs (AMD EPYC).", "anneals by molecular dynamics, and relaxations with a learned potential, and not DFT (94 atoms): 53 s on one shared H100.", "relaxations with a learned potential, and not DFT, 2 runs (94 to 101 atoms): 1 to 2 s each on one shared H100.", "rev-vdW-DF2 relaxation of a slab in our DFT code, 7 runs (94 to 101 atoms): 78 to 203 s each on 16 vCPUs (AMD EPYC, Intel Xeon).", "rev-vdW-DF2 single point on a slab in our DFT code, with a search for lower electronic states, 3 runs (94 to 101 atoms): 23 to 1,052 s each on 16 vCPUs (AMD EPYC, Intel Xeon).", "a search for a fragment's poses with the learned potential PET-MAD (71 atoms): 294 s on 16 vCPUs (AMD EPYC).", "a search for a fragment's poses among spectators with the learned potential PET-MAD (101 atoms): 478 s on 16 vCPUs (Intel Xeon).", "r²SCAN+rVV10 single point on a slab in our DFT code, with a search for lower electronic states, 2 runs (94 to 101 atoms): 102 to 149 s each on 16 vCPUs (AMD EPYC).", "optB88-vdW single point on a slab in our DFT code, with a search for lower electronic states, 2 runs (94 to 101 atoms): 48 to 52 s each on 16 vCPUs (AMD EPYC, Intel Xeon).", "RPBE single point on a slab in our DFT code, with a search for lower electronic states, 2 runs (94 to 101 atoms): 42 to 44 s each on 16 vCPUs (AMD EPYC, Intel Xeon).", "rev-vdW-DF2 force constants of an adsorbate by finite differences in our DFT code, 2 runs (101 atoms): 194 to 296 s each on 16 vCPUs (AMD EPYC)."]}